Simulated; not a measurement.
{"fragment": "SiClI2", "formula": "SiClI2", "face": "IrSi(011)", "about": "Part of a network of reactions for the thermal atomic layer deposition of IrSi on itself. The slab was cut from the crystal at rev-vdW-DF2's lattice (a = 5.556, b = 3.295, c = 6.265 Å), and is 7.4 Å thick, with its lowest 50% of atoms held and Si outermost. In rev-vdW-DF2 it had the lowest surface energy, by only 1 to 3%, of 38 endings of 9 low-index faces that aren't polar, each in its smallest cell, at chemical potentials midway between those of the film's equilibria with its two neighbouring solids. In rev-vdW-DF2's tests of this slab with Cl, CO and an adatom, a finer k-mesh than the energies' moved an energy of adsorption by up to 0.03 eV (1.6%), and more held layers by 0.07 eV (4.1%), where the percentages are of those energies' mean size.", "method": "Plane-wave PAW DFT. rev-vdW-DF2 made the structures and vibrations, from starts that learned potentials proposed, and r²SCAN+rVV10, optB88-vdW and RPBE are single points on those structures. optB88-vdW is close kin to rev-vdW-DF2, so their agreement shows little, and RPBE has no dispersion, so it binds large fragments too weakly. A star marks what is adsorbed. Each fragment is alone in its cell on a clean face, where a film that grows is crowded and rough. Energies are electronic, with no zero-point energy unless they say so. The slab is Ir48Si48, with its lowest 48 atoms held, in a cell of 1.57 nm² by 22.5 Å, with a dipole correction. Its k-mesh is 2×2 shifted for structures and 2×2 shifted for energies, which are extrapolated from a Gaussian smearing of 0.2 eV. Each energy had a search for lower electronic states. rev-vdW-DF2's also tested for a magnet, and the other methods have spin only where it found one. Free molecules and solids were relaxed in rev-vdW-DF2 too, in cells and meshes of their own, and each method has one cutoff for them and the slab. Atoms count as bonded within 1.22 times the sum of their covalent radii plus 0.1 Å, and hollows of different stacking aren't told apart. Wavenumbers are with the slab held still, so by the reduced mass the stretch of a bond to one of its atoms is too low, by up to about half where that atom is much the lighter.", "search": "The learned potential PET-MAD relaxed 112 starts, which were made by docking it at random sites. It then tried 64 changes to the lowest. Another learned potential relaxed 144 more starts. DFT relaxed 5 of the proposed structures.", "known_errors": ["Against 9 binding energies of H, O and small molecules on Ru, Rh and Ir, derived from measurements, the mean absolute error was 0.33 eV (29% of the mean size) in rev-vdW-DF2, 0.49 (43%) in r²SCAN+rVV10, 0.33 (29%) in optB88-vdW and 0.29 (25%) in RPBE. In rev-vdW-DF2, all of them were too strong. RPBE's error is mostly that of NH₃ and two alkanes, which it binds too weakly or not at all. In rev-vdW-DF2, 7 differences between them of over 0.2 eV (0.61 on average) were 25% off, and 100% had the right sign. So rev-vdW-DF2 missed our pass mark (0.2 eV and 25%, with differences under 50% off and 85% right in sign). Trends between faces are barely tested. No measured case had a halogen, a precursor or a large ligand, or was on Mo or a compound.", "A random 75 early fragments were searched again, about three times as hard and from another seed. In rev-vdW-DF2 that found a state over 0.1 eV lower (3% of a mean formation energy) in 6 of them, by at most 0.8 eV. The larger ones among them had had about 50 to 65 starts on PET-MAD, where later ones have 112."], "first_starts_that_became_something_else_on_PET-MAD": {"SiClI* + I*": 36, "SiI* + Cl* + I*": 5, "SiI2* + Cl*": 3, "Cl* + 2 I* + Si*": 1, "others": 1}, "formation_energy_eV": {"reaction": "HCl(g) + SiH4(g) + 2 HI(g) → SiClI2* + 3.5 H2(g)", "rev-vdW-DF2": -4.11, "r²SCAN+rVV10": -4.39, "optB88-vdW": -4.14, "RPBE": -2.76, "range": "1.63 eV, 42% of their mean size (0.28 eV without RPBE)", "signs": "agree"}, "in_rev-vdW-DF2": {"bonded": "Si to 1 Ir; I to 1 Si (×2)", "bonds_to_the_slab_Å": {"Si2–Ir(s)": [2.27], "I3–Si(s)": [2.9], "I4–Si(s)": [2.74]}, "own_bonds_Å": {"Cl1–Si2": 2.08, "Si2–I3": 2.6, "Si2–I4": 2.69}, "bader_charge_e": 0.21, "bader_charges_e": {"Cl1": -0.73, "Si2": 1.62, "I3": -0.35, "I4": -0.34}, "work_function_eV": {"clean": 4.95, "with_it": 4.73}, "d_band_centre_of_the_bonded_atoms_when_clean_eV": -2.08, "largest_move_of_a_slab_atom_Å": 0.26, "wavenumbers_cm-1": "20 30 34 66 74 92 104 115 167 237 327 522", "poses_and_their_eV_above_it_on_the_structures_mesh": [["Si to 1 Ir; I to 1 Si (×2)", 0.0], ["Si to 1 Ir; I to 1 Si (×2)", 0.07]], "structure_Å": "Cl1 0.00 0.00 2.81; Si2 -1.74 0.18 1.68; I3 -3.38 -1.49 2.80; I4 -2.76 2.40 2.82; Ir(s) -2.09 0.30 -0.57; Si(s) -4.12 -0.92 0.06; Si(s) -2.83 2.57 0.09"}, "doubts": ["Some of these results are doubtful; see the notes after them."], "notes_on_the_results": {"doubts": ["In DFT 2 of its 5 starts didn't stay whole, and the lowest of those became SiClI* + I*, so this minimum may be a high and short-lived one, whose energy is no guide to how strongly the face binds it."]}, "run_times": ["a search for a fragment's poses with the learned potential PET-MAD (100 atoms): 497 s on 16 vCPUs (Intel Xeon).", "relaxations with a learned potential, and not DFT (100 atoms): 7 s on one shared H100.", "rev-vdW-DF2 relaxation of a slab, 6 runs (96 to 100 atoms): 55 to 289 s each on 16 vCPUs (AMD EPYC, Intel Xeon).", "rev-vdW-DF2 single point on a slab, with a search for lower electronic states, 3 runs (96 to 100 atoms): 24 to 373 s each on 16 vCPUs (AMD EPYC, Intel Xeon).", "r²SCAN+rVV10 single point on a slab, with a search for lower electronic states, 2 runs (96 to 100 atoms): 126 to 131 s each on 16 vCPUs (AMD EPYC).", "optB88-vdW single point on a slab, with a search for lower electronic states, 2 runs (96 to 100 atoms): 24 to 40 s each on 16 vCPUs (AMD EPYC).", "RPBE single point on a slab, with a search for lower electronic states, 2 runs (96 to 100 atoms): 22 to 40 s each on 16 vCPUs (AMD EPYC, Intel Xeon).", "rev-vdW-DF2 force constants of an adsorbate by finite differences in the DFT code (100 atoms): 383 s on 16 vCPUs (AMD EPYC)."]}